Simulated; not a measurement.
{"formula": "Y6RuSe5", "space_group": "C2/m", "property": "band gap", "method": {"name": "HSE06, without phonons or spin–orbit coupling", "program": "dft", "known_error": "In our tests HSE06 left no gap in two magnets that are measured to have one of about 1 eV or more."}, "notes": ["The calculation keeps the crystal's symmetry, so it could miss a gap that needs orbitals or charges to order, or atoms to pair.", "Spin–orbit coupling, which is left out, can open a gap in a partly filled 4d or 5d shell.", "An atomic sphere holds only a third to three quarters of a 4d or 5d ion's spin."], "caution": "The crystal's structure or ground state is in some doubt; see the notes after the results.", "values": {"band_gap_eV": 0.0, "sizes_of_the_largest_moments_within_atomic_spheres_μB": {"Ru": 0.19}}, "structure": {"cell": {"a": 7.153, "b": 12.382, "c": 7.125, "beta": 109.56}, "sites": [["Y", "4i", 0.2281, 0, 0.766], ["Y", "8j", 0.2303, 0.1543, 0.2316], ["Ru", "2a", 0, 0, 0], ["Se", "2d", 0, 0.5, 0.5], ["Se", "4g", 0, 0.3348, 0], ["Se", "4h", 0, 0.1754, 0.5]], "relaxed_in": "r²SCAN", "starting_structure": "a calculated one from the Alexandria database"}, "ground_state": {"method": "r²SCAN", "program": "dft", "energy_above_hull_meV_per_atom": 0, "band_gap_eV": 0.0, "magnetic_order": "antiferromagnetic", "kind_of_order_is_decided_in_this_method": false}, "notes_on_the_results": {"notes": ["The remaining notes are on the crystal's structure and ground state.", "The magnetic order is undecided, since the lowest states are too close to rank with confidence. DFT often gives a metal weak moments that the real one lacks, so this one's may not be real.", "In its magnetic order, a distortion strains the crystal by up to 0.2%, which is averaged out in the structure that is given."]}, "run_times": {"this_property": ["HSE06 single point with band energies (24 atoms, 24 k-points, bands at 13 k-points, spin-polarised): 2.3 min on 32 vCPUs (AMD EPYC).", "PBEsol+U single point (24 atoms, 4 k-points, spin-polarised): 10 s on 4 vCPUs (Intel Xeon 6975P-C).", "HSE06 single point (24 atoms, 24 k-points, spin-polarised): 2.1 min on 32 vCPUs (AMD EPYC).", "Together these used 2.4 vCPU-hours."]}}